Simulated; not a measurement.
{"formula": "Ba2Lu2O5", "space_group": "Ima2", "property": "relaxed structure and formation energy", "method": {"name": "r²SCAN", "program": "dft", "known_error": "On oxides and halides in our tests, it missed measured formation enthalpies by 0.07 eV per atom and volumes by 1% on average. Its competing phases and elements may have used any of our builds. Put on one zero, their energies agreed within 0.13 meV per atom in nine of ten, but about one magnetic run in fifty ended in another state."}, "notes": ["A learned potential took the relaxation's first steps, and DFT finished it. No distortion of lower symmetry was looked for, except any that an order of spins or orbitals brings, so the crystal may be unstable against one.", "The hull is built from a list of measured and predicted phases of these elements, in the same method. Most of those were relaxed by a learned potential and then loosely by DFT, which in a few left the potential's cell as it was.", "A label such as Lu1 counts that element's sites, in the structure's order.", "The formation energy is relative to bcc Ba, hcp Lu (ferromagnetic in r²SCAN, unlike the real metal; the moments lower that metal by about 25 meV per Lu atom) and O₂ molecules.", "The gap in r²SCAN is typically 20 to 30% too narrow, by our tests."], "structure": {"cell": {"a": 16.55, "b": 6.312, "c": 6.132}, "sites": [["Ba", "8c", 0.1071, 0.0222, 0], ["Lu", "4a", 0, 0, 0.4933], ["Lu", "4b", 0.25, 0.5691, 0.0316], ["O", "4b", 0.25, 0.6412, 0.3651], ["O", "8c", 0.0113, 0.7456, 0.2461], ["O", "8c", 0.1373, 0.0642, 0.4721]], "relaxed_in": "r²SCAN", "before_relaxation": {"source": "a calculated one from the Open Quantum Materials Database", "space_group": "Ima2", "cell": {"a": 16.597, "b": 6.273, "c": 6.073}, "sites": [["Ba", "8c", 0.1076, 0.021, 0], ["Lu", "4a", 0, 0, 0.4932], ["Lu", "4b", 0.25, 0.5681, 0.0312], ["O", "4b", 0.25, 0.6386, 0.3684], ["O", "8c", 0.011, 0.7453, 0.2464], ["O", "8c", 0.1369, 0.0606, 0.4718]]}}, "values": {"formation_energy_eV_per_atom": -3.37, "energy_above_hull_meV_per_atom": 36, "cohesive_energy_eV_per_atom": 6.36, "band_gap_eV": 2.61, "gap_is_direct": true, "least_direct_gap_eV": 2.61, "density_g_per_cm3": 7.31, "volume_Å3_per_atom": 17.79, "magnetic_order": "none", "dimensions_of_bonding": 3, "is_polar": true, "nearest_neighbours_Å": {"Lu–O": 2.08, "Ba–O": 2.66}, "neighbours": {"Ba": "8 O at 2.66 to 3.29 Å [1 more O at 3.74 Å]", "Lu1": "6 O (2 at 2.20, 2 at 2.22 and 2 at 2.31 Å) [LuO₆ octahedron, angles 85 to 95°]", "Lu2": "4 O (2 at 2.08, 1 at 2.09 and 1 at 2.10 Å) [LuO₄ tetrahedron, angles 105 to 128°]", "O1": "2 Lu at 2.09 and 2.10 Å (132° apart) and 2 Ba at 2.71 Å", "O2": "2 Lu at 2.20 and 2.22 Å (170° apart) and 4 Ba at 2.79 to 2.88 Å", "O3": "2 Lu at 2.08 and 2.31 Å (143° apart) and 3 Ba (1 at 2.66, 1 at 2.95 and 1 at 3.29 Å)"}, "shortest_distances_of_other_pairs_Å": {"Ba–Lu": 3.5, "Ba–Ba": 3.56, "Lu–Lu": 3.82}, "lowest_mixture_of_other_formulas": [{"formula": "Ba3Lu4O9", "space_group": "R3", "share_of_atoms": 0.889, "formation_energy_eV_per_atom": -3.486, "structure_is_from": "the Materials Project"}, {"formula": "BaO", "space_group": "Fm-3m", "share_of_atoms": 0.111, "formation_energy_eV_per_atom": -2.759, "structure_is_from": "the Materials Project"}], "energy_above_that_mixture_meV_per_atom": 36}, "notes_on_the_results": {"notes": ["Through its 8 O, Ba shares faces with 3 Ba and 3 Lu, edges with 2 Lu, and corners with 9 Ba and 3 Lu. Through its 6 O, Lu1 shares faces with 6 Ba, edges with 2 Ba, and corners with 6 Lu (Lu–O–Lu 143 to 170°). Through its 4 O, Lu2 shares edges with 2 Ba, and corners with 6 Ba and 4 Lu (Lu–O–Lu 132 to 143°).", "Another structure of this formula, one built by analogy in space group Pbam, lies 6 meV per atom below the crystal. That structure has a formation energy of −3.376 eV per atom and 17.1 Å³ per atom, and is listed with 18 atoms in its primitive cell. On its own mesh of k-points, that structure's gap is 3.2 eV in r²SCAN.", "No moments survive from a start with parallel spins.", "The band gap is direct, at Γ."]}, "run_times": {"relaxation_and_ground_state": ["The learned potential PET-MAD, first guess at the structure, which DFT may not use (18 atoms): 20 s on 4 vCPUs (AMD EPYC).", "r²SCAN single point, 2 runs (18 atoms): 31 s (32 k-points, spin-polarised) and 34 s (120 k-points) on 4 vCPUs (AMD EPYC).", "r²SCAN relaxation (18 atoms, 32 k-points, 6 steps): 29 s on 4 vCPUs (AMD EPYC).", "r²SCAN single point with band energies (18 atoms, 32 k-points, bands at 60 k-points): 19 s on 16 vCPUs (AMD EPYC).", "r²SCAN single point with band energies (18 atoms, 32 k-points, bands at 5 k-points): 17 s on 4 vCPUs (AMD EPYC).", "Together these used 14 vCPU-minutes."]}}